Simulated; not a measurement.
{"formula": "V3Sb(PO4)4", "space_group": "Pm", "property": "relaxed structure and formation energy", "method": {"name": "r²SCAN+U (U = 1 eV on V)", "program": "dft", "known_error": "On oxides and halides with a U in our tests, it missed measured formation enthalpies by 0.03 eV per atom and volumes by 1% on average. Its competing phases and elements may have used one too. Put on one zero, their energies agreed within 0.13 meV per atom in nine of ten, but about one magnetic run in fifty ended in another state."}, "notes": ["A learned potential took the relaxation's first steps, and DFT finished it. No distortion of lower symmetry was looked for, except any that an order of spins or orbitals brings, so the crystal may be unstable against one.", "The values with spin–orbit coupling rest on a further run, with no atom moved and the spins started along c. All the others leave it out.", "The hull is built from a list of measured and predicted phases of these elements, in the same method. Most of those were relaxed by a learned potential and then loosely by DFT, which in a few left the potential's cell as it was.", "The energies of the metals with a U, and of O₂, F₂ and Cl₂, each have a shift that is fitted to measured formation enthalpies.", "A label such as V1 counts that element's sites, in the structure's order.", "The formation energy is relative to V's fitted energy, rhombohedral Sb, black P (measured enthalpies usually start from red P or else from white P, which lies higher) and O₂'s fitted energy.", "In our tests on oxides, the gap in r²SCAN with a U missed measured ones by 0.5 eV on average, and was about as often too wide as too narrow.", "r²SCAN+U can choose the wrong magnetic order, or give one to a crystal that really has none."], "caution": "Some of these results are doubtful; see the notes after them.", "values": {"formation_energy_eV_per_atom": -2.375, "energy_above_hull_meV_per_atom": 86, "band_gap_eV": 1.24, "gap_is_direct": false, "least_direct_gap_eV": 1.32, "density_g_per_cm3": 3.64, "volume_Å3_per_atom": 12.43, "magnetic_order": "ferromagnetic", "kind_of_order_is_decided_in_this_method": false, "net_moment_μB_per_formula_unit": 6.0, "formation_energy_with_spin_orbit_eV_per_atom": -2.373, "band_gap_with_spin_orbit_eV": 1.23, "dimensions_of_bonding": 3, "is_polar": true, "nearest_neighbours_Å": {"P–O": 1.5, "V–O": 1.92, "Sb–O": 2.07}, "neighbours": {"V1 and V2": "6 O at 1.93 to 2.15 Å", "V3": "6 O at 1.92 to 2.10 Å [VO₆ octahedron, angles 70 to 110°]", "Sb": "6 O (4 at 2.07 to 2.21 and 2 at 2.54 Å)", "P1, P2, P3 and P4": "4 O at 1.50 to 1.60 Å", "O1, O2, O3, O4, O6 and O8": "1 P at 1.50 to 1.52 Å and 1 V at 1.92 to 2.11 Å (P–O–V 134 to 159°)", "O5 and O7": "1 P at 1.50 to 1.52 Å and 1 Sb at 2.07 to 2.15 Å (P–O–Sb 134 to 151°)", "O9 and O12": "1 P at 1.57 to 1.58 Å and 2 V at 2.06 to 2.11 Å", "O10": "1 P at 1.56 Å, 1 V at 1.94 Å (P–O–V 132°) and 1 Sb at 2.54 Å", "O11": "1 P at 1.60 Å, 1 V at 2.15 Å and 1 Sb at 2.21 Å"}, "shortest_distances_of_other_pairs_Å": {"V–V": 3.83, "V–Sb": 3.85}, "lowest_mixture_of_other_formulas": [{"formula": "VPO4", "space_group": "Cmcm", "share_of_atoms": 0.75, "formation_energy_eV_per_atom": -2.574, "structure_is_from": "the Materials Project"}, {"formula": "SbPO4", "space_group": "P2_1/m", "share_of_atoms": 0.25, "formation_energy_eV_per_atom": -2.124, "structure_is_from": "the Materials Project"}], "energy_above_that_mixture_meV_per_atom": 86}, "structure": {"cell": {"a": 4.932, "b": 5.811, "c": 10.442, "beta": 85.66}, "sites": [["V", "1a", 0, 0, 0], ["V", "1a", 0.4346, 0, 0.5299], ["V", "1b", 0.508, 0.5, 0.9619], ["Sb", "1b", 0.9578, 0.5, 0.4566], ["P", "1a", 0.5883, 0, 0.8315], ["P", "1a", 0.8806, 0, 0.3366], ["P", "1b", 0.0489, 0.5, 0.1178], ["P", "1b", 0.4065, 0.5, 0.659], ["O", "1a", 0.1632, 0, 0.3834], ["O", "1a", 0.2815, 0, 0.8608], ["O", "1a", 0.6608, 0, 0.6883], ["O", "1a", 0.8667, 0, 0.1926], ["O", "1b", 0.0998, 0.5, 0.2573], ["O", "1b", 0.3388, 0.5, 0.8015], ["O", "1b", 0.7122, 0.5, 0.6268], ["O", "1b", 0.7494, 0.5, 0.0975], ["O", "2c", 0.2048, 0.2952, 0.0476], ["O", "2c", 0.278, 0.2871, 0.5953], ["O", "2c", 0.7067, 0.2027, 0.4056], ["O", "2c", 0.7266, 0.2032, 0.9033]], "relaxed_in": "r²SCAN+U (U = 1 eV on V)", "before_relaxation": {"source": "a calculated one from the Materials Project", "space_group": "Pm", "cell": {"a": 5.033, "b": 6.041, "c": 10.317, "beta": 90.09}, "sites": [["V", "1a", 0, 0, 0], ["V", "1a", 0.444, 0, 0.5133], ["V", "1b", 0.5047, 0.5, 0.9624], ["Sb", "1b", 0.9504, 0.5, 0.4577], ["P", "1a", 0.562, 0, 0.8343], ["P", "1a", 0.8661, 0, 0.3314], ["P", "1b", 0.0714, 0.5, 0.1215], ["P", "1b", 0.4065, 0.5, 0.6475], ["O", "1a", 0.1513, 0, 0.3823], ["O", "1a", 0.2635, 0, 0.8598], ["O", "1a", 0.6161, 0, 0.6883], ["O", "1a", 0.8565, 0, 0.1842], ["O", "1b", 0.1468, 0.5, 0.2636], ["O", "1b", 0.3381, 0.5, 0.791], ["O", "1b", 0.7079, 0.5, 0.6285], ["O", "1b", 0.7711, 0.5, 0.1007], ["O", "2c", 0.2104, 0.2995, 0.0486], ["O", "2c", 0.2704, 0.2976, 0.5764], ["O", "2c", 0.7002, 0.1959, 0.3958], ["O", "2c", 0.7096, 0.198, 0.906]]}}, "notes_on_the_results": {"notes": ["Another state ties with parallel spins, which are shown by convention.", "Through their 6 O, V1 and V3 each share an edge with 1 P, and corners with 4 V (V–O–V 131 to 136°) and 4 P. Through its 6 O, V2 shares an edge with 1 P, and corners with 4 Sb and 4 P. Through its 6 O, Sb shares an edge with 1 P, and corners with 4 V and 4 P. Through its 4 O, each P shares edges with 0 to 1 V and 0 to 1 Sb, and corners with 2 to 4 V and 0 to 2 Sb.", "No other structure of this formula was found to lie lower.", "The magnetic order is undecided, since the lowest states are too close to rank with confidence.", "Occupations of the d shells' natural orbitals, out of 1 for each spin, with U = 1 eV on V: V1, majority 0.99 × 2, 0.22, 0.21, 0.16 and minority 0.18, 0.17, 0.11, 0.06 × 2; V2, majority 0.99 × 2, 0.23, 0.20, 0.15 and minority 0.18 × 2, 0.11, 0.06 × 2; V3, majority 0.99, 0.98, 0.23, 0.20, 0.16 and minority 0.20, 0.17, 0.10, 0.07, 0.06.", "The electrons with a U may settle in several states, and this is the lowest that a search found in this cell.", "The band gap is indirect, from a point near k = (0, 0.33, 0.33) to the zone-boundary point k = (0.5, 0, 0). Both edges of the gap belong to the majority spin. The least direct gap within one spin lies at the zone-boundary point k = (0, 0, 0.5). Here k is in the reciprocal axes of the conventional cell."]}, "run_times": {"relaxation_and_ground_state": ["The learned potential PET-OMat, first guess at the structure, which DFT may not use (24 atoms): 12 s on 4 vCPUs (Intel Xeon).", "r²SCAN+U single point, 13 runs (24 atoms): from 10 s (16 k-points, spin-polarised, light settings) to 51 s (36 k-points, spin-polarised) on 4 vCPUs (AMD EPYC), summing to 6.2 min.", "r²SCAN+U single point, 27 runs (spin-polarised): from 17 s (24 atoms, 40 k-points, light settings) to 85 s (96 atoms, 10 k-points, light settings) on 16 vCPUs (AMD EPYC), summing to 14 min.", "r²SCAN+U search for the lowest filling of the orbitals, 2 runs (24 atoms, spin-polarised, light settings): 21 s (12 k-points) and 3.5 min (8 k-points) on 4 vCPUs (AMD EPYC).", "r²SCAN+U relaxation (24 atoms, 36 k-points, spin-polarised, 11 steps): 59 s on 16 vCPUs (AMD EPYC).", "r²SCAN+U single point with band energies, 4 runs (24 atoms, spin-polarised): from 20 s (24 k-points, bands at 19 k-points) to 63 s (128 k-points, bands at 94 k-points) on 16 vCPUs (AMD EPYC), summing to 2.4 min.", "r²SCAN+U+SOC single point with band energies (24 atoms, 24 k-points, bands at 19 k-points): 2.5 min on 16 vCPUs (AMD EPYC).", "Together these used 5.9 vCPU-hours."]}}